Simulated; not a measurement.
{"formula": "YZr3Zn4", "space_group": "R-3m", "property": "orbital make-up of the electronic states", "method": {"name": "r²SCAN, with Löwdin's projections of the states", "program": "our DFT code", "known_error": "In our tests on 61 crystals, our DFT code and VASP agreed within 0.05 eV on a centre and 1 point on a share nine times in ten, but another choice of orbitals often changes a share by 10 to 60% of itself, and typically moves a centre by 0.1 eV, or by 0.3 for an early metal's d and 0.7 for a metal's p."}, "notes": ["Our DFT code projects the states on free atoms' orbitals, made orthogonal by Löwdin's method, and our own script averages over energy, so counts and shares are approximate.", "A shell's centre is the mean energy of the middle 80% of its filled states, over all its element's atoms, and its marks are the means around their 10% and 90% points. Its count includes its share of the bonds, so a formally empty shell has one too.", "In our tests against measurement (in arXiv:1505.05245 and arXiv:2007.11150), r²SCAN put the d states of Zn and Cd 1.6 to 3.2 eV too high.", "Energies are from the Fermi level, and states are counted down to −17 eV. A shell may have gaps between its marks, so its centre is a mean and needn't be a level. Weight in a distant band can pull a mark far out, and the centre too.", "Densities of states are of both spins, and are converged to about 5%, except beside narrow peaks and in dips. Those at the Fermi level are averaged over about 0.1 eV, so beside a steep edge they take in its tail.", "The rest of the states lies in shells that aren't named, such as most elements' outer s, or in no orbital, as between the atoms. Most metals' empty p shells aren't projected on, so their neighbours' counts and shares take in part of that weight.", "The d shell of Y is wide enough to take in part of the neighbours' states, so its weight in the filled states and at the Fermi level can be too high."], "structure": {"cell": {"a": 4.776, "c": 23.426}, "sites": [["Y", "3a", 0, 0, 0], ["Zr", "3b", 0, 0, 0.5], ["Zr", "6c", 0, 0, 0.247], ["Zn", "6c", 0, 0, 0.1256], ["Zn", "6c", 0, 0, 0.3764]], "relaxed_in": "r²SCAN", "starting_structure": "a calculated one from the Alexandria database"}, "values": {"filled_shells": {"Y 4d": {"electrons_per_atom": 2.7, "centre_eV": -1.79, "lower_mark_eV": -5.0, "upper_mark_eV": -0.2}, "Zr 4d": {"electrons_per_atom": 3.5, "centre_eV": -1.51, "lower_mark_eV": -4.7, "upper_mark_eV": -0.2}, "Zn 3d": {"electrons_per_atom": 9.9, "centre_eV": -7.16, "lower_mark_eV": -7.3, "upper_mark_eV": -7.0}}, "states_at_the_fermi_level_per_eV_per_atom": 0.63, "mean_states_per_eV_per_atom_in_ranges_from_the_fermi_level": {"−1.5 to 0 eV": 0.8, "−0.3 to 0 eV": 0.98, "0 to 0.3 eV": 0.44, "0 to 1.5 eV": 0.64}, "shares_at_the_fermi_level_percent": {"Zr 4d": 59, "Y 4d": 21, "Zn 3d": 1, "the rest": 19}, "states_at_the_fermi_level_per_eV_per_atom_of_its_element": {"Y 4d": 1.06, "Zr 4d": 1.01, "Zn 3d": 0.012}}, "ground_state": {"method": "r²SCAN", "program": "our DFT code", "energy_above_hull_meV_per_atom": 48, "magnetic_order": "none"}, "notes_on_the_results": {"notes": ["Within 1.5 eV of the Fermi level the density of states, per eV and atom and averaged over about 0.1 eV, is highest (1.13) at +1.10 eV. Within 1.5 eV of the Fermi level it is lowest (0.18) at +0.35 eV."]}, "run_times": {"this_property": ["Our DFT code, r²SCAN single point with density of states (8 atoms, 9×9×9 k-mesh, 16×16×16 k-mesh for the density of states): 22 s on 16 vCPUs (AMD EPYC)."]}}